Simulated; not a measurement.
{"formula": "Mn2B", "space_group": "I4/mcm", "property": "relaxed structure and ground state", "method": {"name": "LDA", "program": "dft", "in_general": "The crystal is relaxed with density functional theory in a plane-wave PAW code, using LDA, the local density approximation, with spin. DFT starts from a learned potential's guess (PET-MAD or PET-OMat) where that lies near the starting structure, and from the starting structure too where the guess goes far. A few collinear magnetic orders are tried wherever a moment survives, and the relaxation keeps the starting symmetry unless such an order lowers it. All this is at 0 K, for perfectly ordered crystals, without zero-point energy, spin–orbit coupling, a Hubbard U or long-range dispersion forces.", "caveats": ["Its PAW files were made for PBE, and in tests two programs' LDA formation energies typically differed by 0.01 eV per atom, and by 0.02 in oxides."]}, "structure": {"cell": {"a": 4.972, "c": 4.027}, "sites": [["Mn", "8h", 0.1582, 0.6582, 0], ["B", "4a", 0, 0, 0.25]], "relaxed_in": "LDA", "starting_structure": "a measured one from the Crystallography Open Database", "before_relaxation": {"space_group": "I4/mcm", "cell": {"a": 5.148, "c": 4.208}, "sites": [["Mn", "8h", 0.163, 0.663, 0], ["B", "4a", 0, 0, 0.25]]}}, "values": {"volume_Å3_per_atom": 8.3, "density_g_per_cm3": 8.05, "formation_energy_eV_per_atom": -0.443, "band_gap_eV": 0.0, "magnetic_order": "none"}, "measured": ["Measured at an unlisted temperature: a = 5.148 Å and c = 4.208 Å (Acta Chemica Scandinavica, 1950; COD 1511237). The relaxed volume is 10.7% smaller. In the measured cell, the relaxed fractional coordinates put every atom within 0.04 Å of its measured place."], "notes_on_the_results": {"notes": ["Relaxed Mn₂B: space group I4/mcm, 6 atoms in the primitive cell, 8.30 Å³ per atom, 8.05 g/cm³", "Neighbours: Mn has 4 B at 2.13 Å and 11 Mn at 2.23 to 2.65 Å. B has 2 B at 2.01 Å and 8 Mn at 2.13 Å.", "Formation energy: −0.443 eV per atom, from α-Mn (space group I-43m) and α-rhombohedral B (space group R-3m).", "Magnetism: no moments. No lower state came from starting with parallel or opposed spins.", "Band gap (LDA): none, so it is a metal. The density of states at the Fermi level, averaged over about 0.1 eV, is 0.70 per eV per atom."]}, "run_times": {"this_calculation": ["LDA single point, 21 runs: from 3 s (6 atoms, 9×9×9 k-mesh, light settings) to 9 s (12 atoms, 320 k-points, spin-polarised, light settings) on 4 vCPUs (AMD EPYC), summing to 1.9 min.", "LDA relaxation (6 atoms, 9×9×9 k-mesh, 6 steps): 6 s on 4 vCPUs (AMD EPYC).", "LDA relaxation, 2 runs (6 atoms, 9×9×9 k-mesh, spin-polarised): 11 s (8 steps) and 16 s (7 steps) on 16 vCPUs.", "LDA single point with band energies (6 atoms, 864 k-points, bands at 349 k-points): 9 s on 4 vCPUs (AMD EPYC).", "Together these used 16 vCPU-minutes."]}}